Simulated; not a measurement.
{"property": "migration barrier of a dopant or an impurity", "host": "MgO", "host_structure": "rock-salt", "guest": "S", "defect": "interstitial S", "charge": 0, "unpaired_electrons": 0, "choice_of_charge": "A rough first look in r²SCAN tried the charges +2, 0 and −2. This one was taken as the lowest of those over part of the gap. It needn't be the stable one at a given Fermi level.", "definition": "The highest point of the lowest path that was found on which the guest can travel without end in at least one direction, counted from the defect's lowest form (a form is a relaxed local minimum), at a fixed charge and spin. As for diffusion in equilibrium, the path needn't pass through that form, though a guest that starts there has to get out of it first. The guest may take a host atom's site while that atom stays beside it (within 3.3 Å for the lowest form, unless the path has a lower one, and about 4.7 Å on the way, or 0.3 Å more in the larger cell). It leaves out the energy to form the defect, and any trapping at others.", "method": "Plane-wave PAW DFT in our DFT code, on the host's r²SCAN lattice, with the supercell fixed and all atoms free. Forms were relaxed from many starts and joined by climbing-image elastic bands, in r²SCAN at 420 eV, in 128 sites with one mean-value k-point. The search then went on from its low forms and hops in 250 sites with the Γ point. In all it took 149 relaxations and 122 bands in r²SCAN. r²SCAN's barrier is from single points on the deciding structures, at 520 eV with one mean-value k-point. HSE06's adds to each of those the change from r²SCAN to HSE06 in the 128-site cell, where both relaxed the forms and the bands. HSE06 had no search of its own. The barrier has no spin polarisation. Single points at 420 eV, with the searches' k-points, then tested the lowest form and the highest saddle against r²SCAN's triplet and, if that lay under 2.5 eV above, against a start with opposite spins. Warnings about magnetism can come from those. There is no zero-point, thermal, spin–orbit or added dispersion term.", "known_errors": "Against measured barriers of interstitials, r²SCAN missed 13 in covalent semiconductors, mostly silicon, by 0.11 eV on average (at worst 0.75 too low); 5 of H, Li and He in TiO₂, SnO₂ and In₂O₃ by 0.42 eV on average (at worst 1.15 too low); and 10 loosely measured ones, most in nitrides, by 0.43 eV on average (at worst 1.15 too low). HSE06 did about as well. None was of a halogen or in HfO₂, ZrO₂ or Al₂O₃, and a measured barrier can include trapping or be along a harder direction. The search can miss a lower form or path. A second one, with other random starts and twice the effort, moved 3 of 97 barriers by over 0.1 eV. VASP, on the same structures, came within 0.02 eV of 18 r²SCAN barriers of closed-shell defects in hosts with a gap, on average, and 0.11 at worst.", "migration_barrier_eV": {"r2SCAN": 1.05, "HSE06": 1.36}, "r2SCAN_barrier_is_for_travel": "in all three dimensions", "directions": {"about": "These are r²SCAN's as relaxed, and those by extent count from form A. Directions and planes are in the conventional cell, and stand for their equivalents, which together may span more dimensions than one path does. All but the lowest had a lighter search, and so are upper bounds.", "r2SCAN_barriers_by_extent_of_travel_eV": {"in all three dimensions": 1.04}, "if_it_never_rests_on_a_host_site": {"r2SCAN_barrier_eV": 3.27, "from_a_form_whose_r2SCAN_energy_is_eV": 5.7, "which_is": "S between the sites, with a displaced Mg atom 2.3 Å from it. Nearest to the guest are 1 O at 1.79 Å."}}, "path": {"about": "Structures and energies here are r²SCAN's as relaxed, before the final single points, and energies count from form A. A letter stands for all of a form's copies by symmetry, and a hop may be taken either way. Up to five of the lowest forms are listed, with those on the path. Other atoms than those named may lie well off their sites.", "forms": {"A": {"r2SCAN_energy_eV": 0.0, "is": "S on a site of O, with a displaced O atom 3.0 Å from it. Nearest to the guest are 6 Mg at 2.28 to 2.31 Å."}, "B": {"r2SCAN_energy_eV": 0.31, "is": "S 0.5 Å from a site of O, with a displaced O atom 1.6 Å from it. Nearest to the guest are 1 O at 1.60 Å."}, "C": {"r2SCAN_energy_eV": 5.7, "is": "S between the sites, with a displaced Mg atom 2.3 Å from it. Nearest to the guest are 1 O at 1.79 Å."}, "D": {"r2SCAN_energy_eV": 8.95, "is": "S 0.7 Å from a site of O, with a displaced Mg atom 2.4 Å from it. Nearest to the guest are 1 O at 1.62 Å."}}, "hops": [{"hop": 1, "between": ["B", "A"], "largest_moves": "O by 2.4 Å and S by 0.5 Å", "r2SCAN_energies_along_it_eV": [0.31, 0.46, 0.64, 1.03, 0.64, 0.53, 0.36, 0.0]}, {"hop": 2, "between": ["B", "B"], "largest_moves": "S by 2.2 Å, O by 1.0 Å and O by 1.0 Å", "r2SCAN_energies_along_it_eV": [0.31, 0.5, 0.82, 1.04, 0.83, 0.51, 0.31], "is_the_highest": true}], "a_sequence_of_hops_that_repeats": [1, 2, 1], "at_the_highest_saddle": "Nearest to the guest are 2 O at 1.88 Å and 2 Mg at 2.10 Å."}, "r2SCAN_as_relaxed_by_sites_in_the_supercell_eV": {"128": 1.04, "250": 1.04, "128, for the larger cell's form and saddle": 1.04}, "structures": {"about": "The cells are the host's r²SCAN ones. The atoms are those within 4.5 Å of the guest, in Å from it, as r²SCAN relaxed them. The saddle needn't lie beside the lowest form.", "space_group": "Fm-3m (225)", "conventional_cell_ang": [[4.204, 0.0, 0.0], [0.0, 4.204, 0.0], [0.0, 0.0, 4.204]], "supercell_ang": [[0.0, 10.511, 10.511], [10.511, 0.0, 10.511], [10.511, 10.511, 0.0]], "lowest_form": ["S 0.00 0.00 0.00", "Mg -2.28 -0.02 -0.05", "Mg 2.28 -0.05 -0.02", "Mg -0.01 2.28 -0.22", "Mg 0.01 -0.22 2.28", "Mg 0.00 -2.30 -0.05", "Mg 0.00 -0.05 -2.30", "O -2.15 -0.04 2.11", "O 2.15 2.11 -0.04", "O 0.41 1.67 2.49", "O -0.41 2.49 1.67", "O -2.14 -2.18 -0.04", "O 2.14 -0.04 -2.18", "O -2.14 -0.04 -2.19", "O 2.14 -2.19 -0.04", "O 0.00 2.11 -2.22", "O 0.00 -2.22 2.11", "O -2.23 2.11 -0.12", "O 2.23 -0.12 2.11", "O 0.00 -2.18 -2.18", "Mg -2.12 -2.16 2.06", "Mg 2.12 2.06 -2.16", "Mg -2.25 2.07 2.03", "Mg 2.25 2.03 2.07", "Mg -2.14 2.07 -2.17", "Mg 2.14 -2.17 2.07", "Mg 2.10 -2.14 -2.14", "Mg -2.10 -2.14 -2.14", "O -4.26 -0.05 -0.04", "O 4.26 -0.04 -0.05", "O -0.01 4.28 -0.13", "O 0.01 -0.13 4.28", "O 0.00 -4.29 -0.04", "O 0.00 -0.04 -4.29"], "highest_saddle": ["S 0.00 0.00 0.00", "O 0.00 1.33 1.33", "O 0.00 -1.33 -1.33", "Mg 0.00 -1.49 1.49", "Mg 0.00 1.49 -1.49", "Mg 2.08 1.05 1.05", "Mg 2.08 -1.05 -1.05", "Mg -2.08 1.05 1.05", "Mg -2.08 -1.05 -1.05", "O 2.19 1.17 -1.17", "O 2.19 -1.17 1.17", "O -2.19 -1.17 1.17", "O -2.19 1.17 -1.17", "Mg 0.00 3.26 1.07", "Mg 0.00 1.07 3.26", "Mg 0.00 -1.07 -3.26", "Mg 0.00 -3.26 -1.07", "O 0.00 3.31 -1.09", "O 0.00 -1.09 3.31", "O 0.00 1.09 -3.31", "O 0.00 -3.31 1.09", "O 2.11 1.04 3.18", "O 2.11 3.18 1.04", "O 2.11 -1.04 -3.18", "O -2.11 1.04 3.18", "O 2.11 -3.18 -1.04", "O -2.11 3.18 1.04", "O -2.11 -3.18 -1.04", "O -2.11 -1.04 -3.18", "Mg 2.15 3.21 -1.06", "Mg 2.15 1.06 -3.21", "Mg 2.15 -1.06 3.21", "Mg 2.15 -3.21 1.06", "Mg -2.16 -1.06 3.21", "Mg -2.16 3.21 -1.06", "Mg -2.16 -3.21 1.06", "Mg -2.16 1.06 -3.21", "O 4.18 1.05 1.05", "O 4.18 -1.05 -1.05", "O -4.18 1.05 1.05", "O -4.18 -1.05 -1.05", "Mg 4.21 -1.07 1.07", "Mg 4.21 1.07 -1.07", "Mg -4.21 -1.07 1.07", "Mg -4.21 1.07 -1.07"]}, "warnings_in_any_run_including_those_set_aside": {"cutoff_below_recommended": "The cutoff of 420 eV is below the recommended 500 eV.", "neb_end_point": "The last end point is at least 0.249 eV higher than another geometry on the same side of the energy maximum, so the barrier from this end point is underestimated.", "lost_moment": "An atom or the cell lost its initial magnetic moment."}, "run_times": ["a first look at one charge, with several r²SCAN relaxations side by side, in our DFT code (129 atoms): 340 s on 16 vCPUs (AMD EPYC).", "a stretch of the search, which is many r²SCAN relaxations and elastic bands, in our DFT code, 4 runs (129 to 251 atoms): 1,571 to 6,644 s each on 16 vCPUs (AMD EPYC).", "r²SCAN single point, in our DFT code, 2 runs (129 atoms): 37 to 42 s each on 16 vCPUs (AMD EPYC).", "r²SCAN single point, at the higher cutoff and on the finer mesh, in our DFT code, 3 runs (251 atoms): 50 to 77 s each on 16 vCPUs (AMD EPYC).", "relaxations in r²SCAN and then in HSE06, in our DFT code (129 atoms): 92 s on 16 vCPUs (AMD EPYC).", "elastic bands in r²SCAN and then in HSE06, with their ends' relaxations, in our DFT code, 2 runs (129 atoms): 680 to 686 s each on 16 vCPUs (AMD EPYC).", "HSE06 single point, in our DFT code (129 atoms): 108 s on 16 vCPUs (AMD EPYC).", "r²SCAN single points that test a closed shell against spin-polarised states, in our DFT code, 3 runs (129 to 251 atoms): 73 to 248 s each on 16 vCPUs (AMD EPYC)."]}